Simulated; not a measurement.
{"formula": "NbPt9Zn2", "space_group": "P4/mmm", "property": "Bader charges", "method": {"name": "r²SCAN, with Bader's analysis of the density", "program": "our DFT code", "known_error": "In our tests on over 100 crystals, our DFT code's and VASP's mean charges of an element differed by 0.01 e in the median, and by about 0.3 e at most, in perchlorates, where our DFT code's match a calculation with all the electrons."}, "notes": ["Sites are numbered by element in the order of the structure's list, and are given only where an element's atoms differ by 0.05 e or more.", "A Bader charge is not an oxidation state: in a salt it's usually smaller, and in an alloy it also counts how the atoms share the space.", "Our own script averages the atoms' charges, and gives any maximum of the density on a bond between two like atoms of a non-metal or metalloid to those atoms.", "Electrons between the atoms, as in an electride, count as an atom's unless the density has a maximum there.", "The values leave out spin–orbit coupling."], "structure": {"cell": {"a": 3.929, "c": 11.696}, "sites": [["Nb", "1a", 0, 0, 0], ["Pt", "1c", 0.5, 0.5, 0], ["Pt", "2e", 0, 0.5, 0.5], ["Pt", "2h", 0.5, 0.5, 0.3343], ["Pt", "4i", 0, 0.5, 0.1669], ["Zn", "2g", 0, 0, 0.3401]], "relaxed_in": "r²SCAN", "starting_structure": "a calculated one from the Alexandria database"}, "values": {"mean_charges_e": {"Nb": 1.75, "Pt": -0.37, "Zn": 0.78}, "charges_of_unlike_sites_e": {"Pt1": -0.53, "Pt2": -0.28, "Pt3": -0.29, "Pt4": -0.41}, "mean_basin_volumes_Å3": {"Nb": 11.3, "Pt": 16.6, "Zn": 10.0}}, "ground_state": {"method": "r²SCAN", "program": "our DFT code", "energy_above_hull_meV_per_atom": 0, "magnetic_order": "none"}, "run_times": {"this_property": ["Our DFT code, r²SCAN single point with Bader charges (12 atoms, 486 k-points): 29 s on 4 vCPUs (AMD EPYC)."]}}